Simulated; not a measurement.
{"formula": "LaRhGa", "space_group": "P-62m", "property": "relaxed structure and formation energy", "method": {"name": "r²SCAN", "program": "dft", "known_error": "On alloys and other crystals with few anions or none in our tests, it missed measured formation enthalpies by 0.05 eV per atom and volumes by 1.5% on average. Its competing phases and elements may have used any of our builds. Put on one zero, their energies agreed within 0.13 meV per atom in nine of ten, but about one magnetic run in fifty ended in another state."}, "notes": ["A learned potential took the relaxation's first steps, and DFT finished it. No distortion of lower symmetry was looked for, except any that an order of spins or orbitals brings, so the crystal may be unstable against one.", "The hull is built from a list of measured and predicted phases of these elements, in the same method. Most of those were relaxed by a learned potential and then loosely by DFT, which in a few left the potential's cell as it was.", "In our tests the cohesive energies of 22 transition metals missed by 0.4 eV per atom on average, and a compound carries its elements' errors in proportion.", "The states at the Fermi level are averaged over about 0.1 eV.", "A label such as Rh1 counts that element's sites, in the structure's order.", "The formation energy is relative to double hcp La, fcc Rh and α-Ga."], "structure": {"cell": {"a": 7.152, "c": 4.209}, "sites": [["La", "3f", 0.4176, 0, 0], ["Rh", "1a", 0, 0, 0], ["Rh", "2d", "1/3", "2/3", 0.5], ["Ga", "3g", 0.7719, 0, 0.5]], "relaxed_in": "r²SCAN", "before_relaxation": {"source": "a calculated one from the Alexandria database", "space_group": "P-62m", "cell": {"a": 7.292, "c": 4.127}, "sites": [["La", "3f", 0.4162, 0, 0], ["Rh", "1a", 0, 0, 0], ["Rh", "2d", "1/3", "2/3", 0.5], ["Ga", "3g", 0.7654, 0, 0.5]]}}, "values": {"formation_energy_eV_per_atom": -0.848, "energy_above_hull_meV_per_atom": 35, "cohesive_energy_eV_per_atom": 4.92, "band_gap_eV": 0.0, "states_at_fermi_level_per_eV_per_atom": 0.88, "unenhanced_sommerfeld_coefficient_mJ_per_K2_per_mol_of_atoms": 2.07, "density_g_per_cm3": 8.32, "volume_Å3_per_atom": 20.72, "magnetic_order": "none", "dimensions_of_bonding": 3, "is_polar": false, "nearest_neighbours_Å": {"Rh–Ga": 2.66, "La–Rh": 2.99}, "neighbours": {"La": "5 Rh (1 at 2.99 and 4 at 3.01 Å), 6 Ga (2 at 3.29 and 4 at 3.34 Å) and 4 La at 3.72 Å", "Rh1": "6 Ga at 2.66 Å and 3 La at 2.99 Å", "Rh2": "3 Ga at 2.84 Å and 6 La at 3.01 Å", "Ga": "4 Rh (2 at 2.66 and 2 at 2.84 Å), 2 Ga at 2.83 Å and 6 La (2 at 3.29 and 4 at 3.34 Å)"}, "lowest_mixture_of_other_formulas": [{"formula": "La2Rh2Ga", "space_group": "C2/c", "share_of_atoms": 0.556, "formation_energy_eV_per_atom": -0.853, "structure_is_from": "Alexandria"}, {"formula": "LaRh2Ga2", "space_group": "I4/mmm", "share_of_atoms": 0.278, "formation_energy_eV_per_atom": -0.9, "structure_is_from": "OQMD"}, {"formula": "LaGa2", "space_group": "P6/mmm", "share_of_atoms": 0.167, "formation_energy_eV_per_atom": -0.819, "structure_is_from": "the Materials Project"}], "energy_above_that_mixture_meV_per_atom": 12}, "notes_on_the_results": {"notes": ["The crystal lies 35 meV per atom above another structure of this formula, one built by analogy with a form of CeRhGa, in space group Pnma. That structure has a formation energy of −0.883 eV per atom and 20.8 Å³ per atom, and is listed with 12 atoms in its primitive cell. On its own mesh of k-points, that structure's gap is zero in r²SCAN.", "The relaxed crystal is itself among the listed phases, one built by analogy with a form of LaRhIn.", "No lower state came from starting with parallel or opposed spins."]}, "run_times": {"relaxation_and_ground_state": ["The learned potential PET-MAD, first guess at the structure, which DFT may not use (9 atoms): 14 s on 4 vCPUs (AMD EPYC).", "r²SCAN single point, 14 runs (9 atoms): from 8 s (324 k-points, light settings) to 48 s (225 k-points, spin-polarised, light settings) on 4 vCPUs, summing to 4.3 min.", "r²SCAN single point, 4 runs (18 atoms, spin-polarised, light settings): from 14 s (5×5×5 k-mesh) to 31 s (162 k-points) on 16 vCPUs (Intel Xeon), summing to 88 s.", "r²SCAN relaxation (9 atoms, 243 k-points, 5 steps): 17 s on 4 vCPUs (AMD EPYC).", "r²SCAN single point with band energies (9 atoms, 360 k-points, bands at 120 k-points): 17 s on 16 vCPUs (Intel Xeon).", "Together these used 47 vCPU-minutes."]}}